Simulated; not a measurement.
{"material": "CuPd(110) on Pd₂Si(11−21) (Fe₂P structure)", "family": "metal films on silicides and a germanide", "design": {"metal": "CuPd(110)", "substrate": "Pd2Si(11-21)"}, "interface": "CuPd(110) on Pd₂Si(11−21) (Fe₂P structure)", "metal_structure": "caesium chloride", "model": "A clean film on a clean face, at 0 K. It is strained to a common cell with at least six of its atoms to a layer, and never to a smaller one or a multiple of that, even where the two lattices match, so it usually meets the face at many different sites. The work of adhesion is the work to part them, or twice the metal's surface energy if that is less. The contact angle follows from it by the Young–Dupré equation.", "method": "r²SCAN+rVV10 with PAW at 450 eV, in the DFT code. The learned potential PET-MAD searched for the face's reconstruction and the film's placing, and DFT relaxed the lowest that it found, with the ceramic's lower half held and the film's outer layers rigid. There is no dipole correction. Each material's crystal and surface energy, and an insulator's band edges, were calculated once beforehand, and aren't among this design's timed runs.", "check_against_measurements": {"summary": "No measurement of wetting was found for these crystals, so the values are unchecked. On insulating oxides and halides, the same method's changes were 0.73 J/m² off, against 0.84 for predicting none.", "properties": {}}, "known_limit": "The work to part is the strained film's, while the metal's surface energy is the unstrained one. The contact angle, the cap on the work of adhesion and any interface energy therefore mix the two, and may be biased where the strain changes the film's area by over 5%, as it does in this cell. The size of that bias wasn't calculated.", "warnings": ["The film is perfectly ordered, and none of its elements is let gather at a face. Its contact angle is only formal."], "work_of_adhesion_J_per_m2": 3.38, "work_to_part_J_per_m2": 3.38, "work_to_part_before_sides_relax_J_per_m2": 3.72, "work_to_part_by_PET_MAD_J_per_m2": 2.85, "given_back_as_sides_relax_J_per_m2": {"film": 0.14, "ceramic": 0.2}, "contact_angle_degrees": 43, "metal_surface_energy_J_per_m2": 1.95, "ceramic_surface_energy_mean_of_both_faces_J_per_m2": 1.76, "first_layer_above_highest_ceramic_atom_angstrom": 1.64, "first_layer_to_nearest_ceramic_atom": {"Cu–Si": {"least_angstrom": 2.29, "mean_angstrom": 2.72, "film_atoms": 8, "film_atoms_near_the_least": 5, "near_means_within_angstrom": 0.35}, "Cu–Pd": {"least_angstrom": 2.47, "mean_angstrom": 2.62, "film_atoms": 8, "film_atoms_near_the_least": 7, "near_means_within_angstrom": 0.35}, "Pd–Si": {"least_angstrom": 2.33, "mean_angstrom": 2.43, "film_atoms": 8, "film_atoms_near_the_least": 8, "near_means_within_angstrom": 0.35}, "Pd–Pd": {"least_angstrom": 2.63, "mean_angstrom": 2.76, "film_atoms": 8, "film_atoms_near_the_least": 8, "near_means_within_angstrom": 0.35}}, "in_the_top_angstrom_of_a_cell_of_the_bare_face": "3 Si and 6 Pd", "area_angstrom2": 106.2, "film_principal_strains": [0.057, 0.0099], "angle_as_laid_between_film_shortest_in_plane_bond_and_face_shortest_repeat_degrees": 9.6, "k_mesh": [4, 2, 1], "crystals": ["Pd₂Si is indexed in P-62m, with a = 6.460 Å, c = 3.479 Å, as DFT relaxed it. It started from the Crystallography Open Database's entry 9017376, which PET-MAD relaxed first.", "CuPd is indexed in Pm-3m, with a = 2.966 Å, as DFT relaxed it. It started from the Crystallography Open Database's entry 9008813, which PET-MAD relaxed first."], "structure_relaxed_by_PET_MAD": {"cell_angstrom": [[-1.195, 7.239, 0.0], [-14.675, 0.0, 0.0], [0.0, 0.0, 27.224]], "elements": ["Si", "Si", "Pd", "Pd", "Pd", "Pd", "Pd", "Pd", "Pd", "Pd", "Pd", "Pd", "Pd", "Pd", "Si", "Si", "Si", "Si", "Si", "Si", "Pd", "Pd", "Pd", "Pd", "Pd", "Pd", "Pd", "Pd", "Pd", "Pd", "Pd", "Pd", "Si", "Si", "Si", "Si", "Si", "Si", "Pd", "Pd", "Pd", "Pd", "Pd", "Pd", "Pd", "Pd", "Pd", "Pd", "Pd", "Pd", "Si", "Si", "Si", "Si", "Si", "Si", "Pd", "Pd", "Pd", "Pd", "Pd", "Pd", "Pd", "Pd", "Pd", "Pd", "Pd", "Pd", "Si", "Si", "Si", "Si", "Pd", "Pd", "Pd", "Pd", "Pd", "Pd", "Pd", "Pd", "Cu", "Cu", "Cu", "Cu", "Cu", "Cu", "Cu", "Cu", "Pd", "Pd", "Pd", "Pd", "Pd", "Pd", "Pd", "Pd", "Cu", "Cu", "Cu", "Cu", "Cu", "Cu", "Cu", "Cu", "Pd", "Pd", "Pd", "Pd", "Pd", "Pd", "Pd", "Pd", "Cu", "Cu", "Cu", "Cu", "Cu", "Cu", "Cu", "Cu", "Pd", "Pd", "Pd", "Pd", "Pd", "Pd", "Pd", "Pd", "Cu", "Cu", "Cu", "Cu", "Cu", "Cu", "Cu", "Cu"], "positions_angstrom": [[-2.716, 5.429, 5.525], [-10.053, 5.429, 5.525], [-1.208, 7.215, 5.5], [-8.545, 7.215, 5.5], [-5.595, 2.074, 5.972], [-12.932, 2.074, 5.972], [-5.034, 4.941, 5.963], [-12.371, 4.941, 5.963], [-2.824, 3.063, 5.966], [-10.161, 3.063, 5.966], [-2.591, 0.247, 6.527], [-9.928, 0.247, 6.527], [-7.85, 4.726, 6.533], [-15.187, 4.726, 6.533], [-0.731, 2.037, 6.469], [-8.068, 2.037, 6.469], [-6.381, 6.849, 6.421], [-13.719, 6.849, 6.421], [-4.485, 3.353, 7.716], [-11.822, 3.353, 7.716], [-2.925, 5.198, 7.933], [-10.262, 5.198, 7.933], [-7.305, 0.107, 8.315], [-14.642, 0.107, 8.315], [-6.812, 2.895, 8.343], [-14.149, 2.895, 8.343], [-4.584, 0.98, 8.31], [-11.921, 0.98, 8.31], [-2.254, 2.586, 8.727], [-9.591, 2.586, 8.727], [-5.613, 5.437, 8.727], [-12.95, 5.437, 8.727], [-3.669, 7.206, 8.978], [-11.006, 7.206, 8.978], [-0.825, 4.793, 8.978], [-8.162, 4.793, 8.978], [-6.161, 1.338, 10.145], [-13.488, 1.458, 10.22], [-4.574, 3.196, 10.217], [-11.91, 3.324, 10.214], [-2.75, 5.304, 10.709], [-10.198, 5.439, 10.757], [-1.096, 0.912, 10.709], [-8.508, 0.91, 10.748], [-7.496, 6.217, 10.71], [-14.777, 6.322, 10.655], [-7.258, 3.407, 11.157], [-14.596, 3.486, 11.162], [-3.87, 0.472, 11.044], [-11.326, 0.771, 11.168], [-5.344, 5.193, 11.272], [-12.599, 5.443, 11.299], [-2.452, 2.819, 11.316], [-9.793, 2.901, 11.287], [-1.721, 6.615, 12.66], [-9.055, 6.641, 12.791], [-6.157, 1.101, 12.585], [-13.629, 1.32, 12.905], [-4.268, 3.015, 13.075], [-12.087, 3.731, 13.085], [-4.041, 5.838, 13.129], [-11.392, 6.516, 13.23], [-1.797, 4.233, 13.164], [-9.27, 4.291, 13.124], [-6.828, 5.617, 13.294], [-14.117, 5.801, 13.208], [-1.973, 1.271, 13.244], [-8.745, 1.668, 13.385], [-6.749, 3.232, 13.622], [-14.412, 3.418, 13.774], [-4.214, 0.48, 13.826], [-11.173, 1.52, 13.632], [-6.58, 11.475, 15.373], [-2.338, 9.647, 15.508], [-11.729, 10.369, 15.371], [-7.815, 8.766, 15.374], [-3.93, 6.971, 15.593], [-15.825, 12.18, 15.656], [-13.34, 7.528, 15.369], [-9.19, 6.083, 15.261], [-9.23, 11.015, 15.505], [-5.09, 9.319, 15.509], [-14.282, 9.925, 15.495], [-10.724, 8.052, 15.594], [-6.59, 6.526, 15.627], [-3.968, 11.854, 15.485], [-15.998, 7.168, 15.118], [-13.091, 12.575, 15.465], [-8.445, 12.28, 17.581], [-4.453, 10.506, 17.607], [-13.726, 11.301, 17.581], [-9.813, 9.535, 17.534], [-5.826, 7.821, 17.602], [-1.864, 5.969, 17.502], [-15.164, 8.549, 17.474], [-11.178, 6.747, 17.602], [-7.138, 10.044, 17.53], [-3.135, 8.258, 17.593], [-12.495, 9.012, 17.494], [-8.514, 7.302, 17.5], [-5.784, 12.722, 17.558], [-16.452, 10.865, 17.667], [-13.8, 6.347, 17.614], [-11.059, 11.808, 17.457], [-6.41, 11.345, 19.627], [-2.443, 9.535, 19.627], [-11.764, 10.44, 19.627], [-7.797, 8.63, 19.627], [-3.829, 6.82, 19.627], [-15.731, 12.25, 19.627], [-13.15, 7.725, 19.627], [-9.183, 5.916, 19.627], [-9.087, 10.893, 19.627], [-5.12, 9.083, 19.627], [-14.441, 9.988, 19.627], [-10.473, 8.178, 19.627], [-6.506, 6.368, 19.627], [-3.734, 11.798, 19.627], [-15.827, 7.273, 19.627], [-13.054, 12.702, 19.627], [-8.394, 12.25, 21.724], [-4.427, 10.44, 21.724], [-13.748, 11.345, 21.724], [-9.78, 9.535, 21.724], [-5.813, 7.725, 21.724], [-1.846, 5.916, 21.724], [-15.134, 8.63, 21.724], [-11.167, 6.82, 21.724], [-7.104, 9.988, 21.724], [-3.136, 8.178, 21.724], [-12.457, 9.083, 21.724], [-8.49, 7.273, 21.724], [-5.717, 12.703, 21.724], [-16.424, 10.893, 21.724], [-13.843, 6.368, 21.724], [-11.071, 11.798, 21.724]]}, "structure_relaxed_by_DFT": {"cell_angstrom": [[-1.195, 7.239, 0.0], [-14.675, 0.0, 0.0], [0.0, 0.0, 27.224]], "elements": ["Si", "Si", "Pd", "Pd", "Pd", "Pd", "Pd", "Pd", "Pd", "Pd", "Pd", "Pd", "Pd", "Pd", "Si", "Si", "Si", "Si", "Si", "Si", "Pd", "Pd", "Pd", "Pd", "Pd", "Pd", "Pd", "Pd", "Pd", "Pd", "Pd", "Pd", "Si", "Si", "Si", "Si", "Si", "Si", "Pd", "Pd", "Pd", "Pd", "Pd", "Pd", "Pd", "Pd", "Pd", "Pd", "Pd", "Pd", "Si", "Si", "Si", "Si", "Si", "Si", "Pd", "Pd", "Pd", "Pd", "Pd", "Pd", "Pd", "Pd", "Pd", "Pd", "Pd", "Pd", "Si", "Si", "Si", "Si", "Pd", "Pd", "Pd", "Pd", "Pd", "Pd", "Pd", "Pd", "Cu", "Cu", "Cu", "Cu", "Cu", "Cu", "Cu", "Cu", "Pd", "Pd", "Pd", "Pd", "Pd", "Pd", "Pd", "Pd", "Cu", "Cu", "Cu", "Cu", "Cu", "Cu", "Cu", "Cu", "Pd", "Pd", "Pd", "Pd", "Pd", "Pd", "Pd", "Pd", "Cu", "Cu", "Cu", "Cu", "Cu", "Cu", "Cu", "Cu", "Pd", "Pd", "Pd", "Pd", "Pd", "Pd", "Pd", "Pd", "Cu", "Cu", "Cu", "Cu", "Cu", "Cu", "Cu", "Cu"], "positions_angstrom": [[-2.716, 5.429, 5.525], [-10.053, 5.429, 5.525], [-1.208, 7.215, 5.5], [-8.545, 7.215, 5.5], [-5.595, 2.074, 5.972], [-12.932, 2.074, 5.972], [-5.034, 4.941, 5.963], [-12.371, 4.941, 5.963], [-2.824, 3.063, 5.966], [-10.161, 3.063, 5.966], [-2.591, 0.247, 6.527], [-9.928, 0.247, 6.527], [-7.85, 4.726, 6.533], [-15.187, 4.726, 6.533], [-0.731, 2.037, 6.469], [-8.068, 2.037, 6.469], [-6.381, 6.849, 6.421], [-13.719, 6.849, 6.421], [-4.485, 3.353, 7.716], [-11.822, 3.353, 7.716], [-2.925, 5.198, 7.933], [-10.262, 5.198, 7.933], [-7.305, 0.107, 8.315], [-14.642, 0.107, 8.315], [-6.812, 2.895, 8.343], [-14.149, 2.895, 8.343], [-4.584, 0.98, 8.31], [-11.921, 0.98, 8.31], [-2.254, 2.586, 8.727], [-9.591, 2.586, 8.727], [-5.613, 5.437, 8.727], [-12.95, 5.437, 8.727], [-3.669, 7.206, 8.978], [-11.006, 7.206, 8.978], [-0.825, 4.793, 8.978], [-8.162, 4.793, 8.978], [-6.162, 1.344, 10.127], [-13.482, 1.458, 10.211], [-4.576, 3.2, 10.213], [-11.908, 3.318, 10.214], [-2.72, 5.297, 10.702], [-10.233, 5.471, 10.755], [-1.092, 0.919, 10.688], [-8.501, 0.926, 10.729], [-7.516, 6.222, 10.697], [-14.774, 6.33, 10.642], [-7.274, 3.419, 11.173], [-14.592, 3.488, 11.159], [-3.878, 0.462, 11.035], [-11.32, 0.765, 11.172], [-5.362, 5.196, 11.216], [-12.609, 5.442, 11.267], [-2.449, 2.825, 11.29], [-9.791, 2.912, 11.238], [-1.736, 6.613, 12.609], [-9.057, 6.652, 12.758], [-6.163, 1.108, 12.545], [-13.625, 1.31, 12.858], [-4.255, 3.018, 13.05], [-12.087, 3.756, 13.07], [-4.067, 5.814, 13.072], [-11.385, 6.528, 13.219], [-1.784, 4.238, 13.142], [-9.315, 4.306, 13.084], [-6.843, 5.591, 13.256], [-14.103, 5.822, 13.169], [-1.975, 1.268, 13.203], [-8.745, 1.697, 13.341], [-6.717, 3.222, 13.586], [-14.399, 3.414, 13.714], [-4.21, 0.478, 13.75], [-11.181, 1.543, 13.593], [-6.58, 11.473, 15.319], [-2.341, 9.647, 15.438], [-11.72, 10.361, 15.33], [-7.832, 8.76, 15.328], [-3.926, 6.956, 15.517], [-15.774, 12.153, 15.587], [-13.314, 7.507, 15.305], [-9.178, 6.084, 15.201], [-9.23, 11.015, 15.417], [-5.086, 9.296, 15.436], [-14.273, 9.899, 15.42], [-10.706, 8.043, 15.509], [-6.578, 6.532, 15.545], [-3.978, 11.853, 15.408], [-15.981, 7.151, 15.067], [-13.064, 12.566, 15.393], [-8.435, 12.275, 17.464], [-4.446, 10.494, 17.494], [-13.706, 11.293, 17.468], [-9.804, 9.524, 17.417], [-5.83, 7.82, 17.498], [-1.865, 5.951, 17.393], [-15.157, 8.546, 17.367], [-11.186, 6.73, 17.481], [-7.13, 10.04, 17.437], [-3.132, 8.242, 17.486], [-12.484, 8.996, 17.395], [-8.512, 7.29, 17.41], [-5.776, 12.72, 17.46], [-16.438, 10.858, 17.563], [-13.809, 6.34, 17.516], [-11.039, 11.807, 17.376], [-6.416, 11.342, 19.496], [-2.449, 9.533, 19.496], [-11.77, 10.438, 19.496], [-7.802, 8.628, 19.496], [-3.835, 6.818, 19.496], [-15.737, 12.247, 19.496], [-13.156, 7.723, 19.496], [-9.189, 5.913, 19.496], [-9.093, 10.89, 19.496], [-5.126, 9.08, 19.496], [-14.446, 9.985, 19.496], [-10.479, 8.175, 19.496], [-6.512, 6.366, 19.496], [-3.739, 11.795, 19.496], [-15.833, 7.27, 19.496], [-13.06, 12.7, 19.496], [-8.4, 12.247, 21.593], [-4.432, 10.438, 21.593], [-13.753, 11.342, 21.593], [-9.786, 9.533, 21.593], [-5.819, 7.723, 21.593], [-1.851, 5.913, 21.593], [-15.14, 8.628, 21.593], [-11.172, 6.818, 21.593], [-7.109, 9.985, 21.593], [-3.142, 8.175, 21.593], [-12.463, 9.08, 21.593], [-8.496, 7.27, 21.593], [-5.723, 12.7, 21.593], [-16.43, 10.89, 21.593], [-13.849, 6.366, 21.593], [-11.076, 11.795, 21.593]]}, "notes_on_the_results": {"warnings": ["The ceramic's top, from which the height is taken, is at its highest Si, and 0.32 Å above the bare face's. Of the atoms in its outer 1 Å, 4 of 6 Si have risen by 0.15 to 0.40 Å, 2 of 12 Pd have risen by 0.20 to 0.26 Å, 1 of 6 Si has sunk by 0.24 Å and 2 of 12 Pd have sunk by 0.15 to 0.18 Å. The rest have kept their heights within 0.1 Å."]}, "run_times": ["search of a film's placings with PET-MAD (136 atoms): 118 s on 16 vCPUs (AMD EPYC).", "r²SCAN+rVV10 relaxation of a slab, 5 runs (64 to 136 atoms): 92 to 669 s each on 16 vCPUs (AMD EPYC, Intel Xeon)."]}